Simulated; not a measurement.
{"formula": "Ce2Ni5B4", "space_group": "C2/m", "property": "orbital make-up of the electronic states", "method": {"name": "r²SCAN, with Löwdin's projections of the states", "program": "our DFT code", "known_error": "In our tests on 61 crystals, our DFT code and VASP agreed within 0.05 eV on a centre and 1 point on a share nine times in ten, but another choice of orbitals often changes a share by 10 to 60% of itself, and typically moves a centre by 0.1 eV, or by 0.3 for an early metal's d and 0.7 for a metal's p."}, "notes": ["Our DFT code projects the states on free atoms' orbitals, made orthogonal by Löwdin's method, and our own script averages over energy, so counts and shares are approximate.", "A shell's centre is the mean energy of the middle 80% of its filled states, over all its element's atoms, and its marks are the means around their 10% and 90% points. Its count includes its share of the bonds, so a formally empty shell has one too.", "Energies are from the Fermi level, and states are counted down to −12 eV, or −17 for Ce 5d and B 2p. A shell may have gaps between its marks, so its centre is a mean and needn't be a level. Weight in a distant band can pull a mark far out, and the centre too.", "Densities of states are of both spins, and are converged to about 5%, except beside narrow peaks and in dips. Those at the Fermi level are averaged over about 0.1 eV, so beside a steep edge they take in its tail.", "The rest of the states lies in shells that aren't named, such as most elements' outer s, or in no orbital, as between the atoms. Most metals' empty p shells aren't projected on, so their neighbours' counts and shares take in part of that weight.", "The d shell of Ce is wide enough to take in part of the neighbours' states, so its weight in the filled states and at the Fermi level can be too high.", "These states are calculated without spin–orbit coupling, which would split Ce 4f.", "The remaining notes are on the crystal's structure and ground state.", "r²SCAN leaves the 4f electron of trivalent Ce at the Fermi level, which can make an insulator a metal. A partly filled 4f shell has several states in r²SCAN, and a calculation can end in one that is up to 0.1 eV per atom above the lowest.", "r²SCAN can give a metal moments that are too large, or that the real one lacks, and can choose the wrong order."], "values": {"filled_shells": {"Ce 5d": {"electrons_per_atom": 2.3, "centre_eV": -3.02, "lower_mark_eV": -7.0, "upper_mark_eV": -0.7}, "Ce 4f": {"electrons_per_atom": 1.1, "centre_eV": -0.79, "lower_mark_eV": -2.8, "upper_mark_eV": -0.1}, "Ni 3d": {"electrons_per_atom": 8.7, "centre_eV": -2.38, "lower_mark_eV": -4.2, "upper_mark_eV": -1.0}, "B 2p": {"electrons_per_atom": 2.7, "centre_eV": -4.42, "lower_mark_eV": -8.4, "upper_mark_eV": -1.2}}, "states_at_the_fermi_level_per_eV_per_atom": 0.69, "mean_states_per_eV_per_atom_in_ranges_from_the_fermi_level": {"−1.5 to 0 eV": 0.82, "−0.3 to 0 eV": 0.64, "0 to 0.3 eV": 0.76, "0 to 1.5 eV": 1.81}, "shares_at_the_fermi_level_percent": {"Ce 4f": 44, "Ni 3d": 30, "Ce 5d": 11, "B 2p": 9, "the rest": 6}, "states_at_the_fermi_level_per_eV_per_atom_of_its_element": {"Ce 5d": 0.41, "Ce 4f": 1.66, "Ni 3d": 0.45, "B 2p": 0.18}}, "structure": {"cell": {"a": 9.653, "b": 5.097, "c": 6.603, "beta": 124.32}, "sites": [["Ce", "4i", 0.268, 0, 0.8472], ["Ni", "2a", 0, 0, 0], ["Ni", "8j", 0.0789, 0.2552, 0.374], ["B", "4i", 0.2217, 0, 0.334], ["B", "4i", 0.4037, 0, 0.3571]], "relaxed_in": "r²SCAN", "starting_structure": "a calculated one from the Materials Project"}, "ground_state": {"method": "r²SCAN", "program": "our DFT code", "energy_above_hull_meV_per_atom": 14, "magnetic_order": "antiferromagnetic"}, "notes_on_the_results": {"notes": ["Within 1.5 eV of the Fermi level the density of states, per eV and atom and averaged over about 0.1 eV, is highest (3.40) at +1.10 eV. It stays above half of that from +0.73 to +1.33 eV. Within 1.5 eV of the Fermi level it is lowest (0.51) at −0.60 eV."]}, "run_times": {"this_property": ["Our DFT code, r²SCAN single point with density of states (22 atoms, 210 k-points, 1,170-point k-mesh for the density of states, spin-polarised): 3.2 min on 16 vCPUs (AMD EPYC)."]}}